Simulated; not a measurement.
{"formula": "C13H9Fe2NO6S", "space_group": "P-1", "property": "Bader charges", "method": {"name": "r²SCAN+rVV10, with Bader's analysis of the density", "program": "our DFT code", "known_error": "In our tests on over 100 crystals, our DFT code's and VASP's mean charges of an element differed by 0.01 e in the median, and by about 0.3 e at most, in perchlorates, where our DFT code's match a calculation with all the electrons."}, "notes": ["Sites are numbered by element in the order of the structure's list, and are given only where an element's atoms differ by 0.05 e or more.", "A Bader charge is not an oxidation state: in a salt it's usually smaller, and in an alloy it also counts how the atoms share the space.", "Our own script averages the atoms' charges, and gives any maximum of the density on a bond between two like atoms of a non-metal or metalloid to those atoms.", "The remaining notes are on the crystal's structure and ground state.", "In a crystal of molecules, the gap in r²SCAN+rVV10 was typically 35 to 45% narrower than by G₀W₀ in our tests."], "values": {"mean_charges_e": {"N": -1.31, "H": 0.08, "Fe": 0.87, "C": 0.49, "O": -1.2, "S": -0.27}, "charges_of_unlike_sites_e": {"H1": 0.08, "H2": 0.1, "H3": 0.08, "H4": 0.09, "H5": 0.1, "H6": 0.1, "H7": 0.07, "H8": 0.04, "H9": 0.06, "C1": 0.53, "C2": 0.51, "C3": -0.12, "C4": 0.94, "C5": -0.01, "C6": -0.01, "C7": -0.02, "C8": 0.92, "C9": 0.99, "C10": 0.99, "C11": 0.7, "C12": 0.98, "C13": -0.05, "O1": -1.22, "O2": -1.21, "O3": -1.21, "O4": -1.21, "O5": -1.22, "O6": -1.16}, "mean_basin_volumes_Å3": {"N": 12.1, "H": 6.4, "Fe": 9.3, "C": 10.1, "O": 18.9, "S": 22.8}}, "structure": {"cell": {"a": 7.774, "b": 8.133, "c": 12.375, "alpha": 97.61, "beta": 94.07, "gamma": 108.63}, "sites": [["N", "2i", 0.0637, 0.2098, 0.3], ["H", "2i", 0.0367, 0.3907, 0.425], ["H", "2i", 0.0346, 0.0637, 0.9167], ["H", "2i", 0.1417, 0.8898, 0.155], ["H", "2i", 0.1561, 0.2261, 0.7441], ["H", "2i", 0.1902, 0.8266, 0.4897], ["H", "2i", 0.2892, 0.1446, 0.5744], ["H", "2i", 0.3029, 0.6751, 0.0507], ["H", "2i", 0.4089, 0.7985, 0.1799], ["H", "2i", 0.4534, 0.2391, 0.9248], ["Fe", "2i", 0.2384, 0.3998, 0.2293], ["Fe", "2i", 0.5056, 0.2826, 0.2193], ["C", "2i", 0.0089, 0.0392, 0.2532], ["C", "2i", 0.0093, 0.7474, 0.6094], ["C", "2i", 0.08, 0.9919, 0.1489], ["C", "2i", 0.0722, 0.4831, 0.1818], ["C", "2i", 0.117, 0.0911, 0.703], ["C", "2i", 0.1358, 0.8693, 0.5622], ["C", "2i", 0.1907, 0.0456, 0.6096], ["C", "2i", 0.3361, 0.5514, 0.3491], ["C", "2i", 0.3389, 0.5664, 0.6741], ["C", "2i", 0.3545, 0.817, 0.8532], ["C", "2i", 0.4172, 0.5384, 0.1527], ["C", "2i", 0.433, 0.1291, 0.3066], ["C", "2i", 0.4219, 0.7043, 0.1118], ["O", "2i", 0.0296, 0.4524, 0.8505], ["O", "2i", 0.2332, 0.4651, 0.6077], ["O", "2i", 0.2612, 0.8803, 0.8981], ["O", "2i", 0.3832, 0.0274, 0.3639], ["O", "2i", 0.4041, 0.6551, 0.4264], ["O", "2i", 0.453, 0.5176, 0.8661], ["S", "2i", 0.2414, 0.1793, 0.1052]], "relaxed_in": "r²SCAN+rVV10", "starting_structure": "a measured one from the Crystallography Open Database"}, "ground_state": {"method": "r²SCAN+rVV10", "program": "our DFT code", "energy_above_hull_meV_per_atom": 296, "magnetic_order": "none"}, "notes_on_the_results": {"notes": ["The basins leave out 2% of the cell, where the density is under 0.001 electrons per bohr³.", "The remaining notes are on the crystal's structure and ground state.", "Its volume ends 8% smaller than in the measured structure from which it began. The calculation leaves out thermal and zero-point expansion."]}, "run_times": {"this_property": ["Our DFT code, r²SCAN+rVV10 single point with Bader charges (64 atoms, 64 k-points): 62 s on 16 vCPUs (AMD EPYC)."]}}